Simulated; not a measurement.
{"formula": "Mg4NiRh5", "space_group": "P4/mmm", "property": "electric field gradients and quadrupole couplings", "method": {"name": "r²SCAN", "program": "our DFT code", "known_error": "In our tests on 74 crystals, none a known magnet or with a U, 83 quadrupole couplings lay typically 10% from the measured ones, but small ones can be far off, and in four salts with nearly degenerate d orbitals Fe's Mössbauer splittings were mostly 1.6 to 3 times too large."}, "notes": ["The gradients are for atoms at rest. Vzz is the tensor's principal value of largest size. A coupling is the size of eQVzz/h, for the isotope's tabulated quadrupole moment Q (Stone, IAEA, INDC(NDS)-0833, 2021). A site's number counts its element's sites in the structure's order.", "The gradient at Ni is less sure than the known error says. In our repeats of gradients over 0.3 × 10²¹ V/m² that passed our other checks, our DFT code's and VASP's sizes differed by over a quarter at 17 of 48 sites of Ni and 12 of 44 of Ir, against 4% of all others.", "The gradients are those of the magnetic state, whose order, uneven filling of the orbitals or slight distortion can give a site a gradient or an asymmetry that the structure's symmetry forbids. Where it makes a site's atoms differ, the largest is given. An NQR line leaves out the hyperfine field of that order, which would split it.", "The remaining notes are on the crystal's structure and ground state.", "r²SCAN can give a metal moments that are too large, or that the real one lacks, and can choose the wrong order."], "caution": "Some of these results are doubtful; see the notes after them.", "values": {"sites": {"Mg1": {"Vzz_1e21_V_per_m2": 0.03}, "Mg2": {"Vzz_1e21_V_per_m2": -0.06, "asymmetry": 0.0, "Vzz_axis": "along c", "isotope": "25Mg", "quadrupole_coupling_size_MHz": 0.284, "highest_NQR_line_MHz": 0.085}, "Ni": {"Vzz_1e21_V_per_m2": -0.6, "asymmetry": 0.0, "isotope": "61Ni", "quadrupole_coupling_size_MHz": 2.36, "highest_NQR_line_MHz": 1.18}, "Rh1": {"Vzz_1e21_V_per_m2": 1.45, "asymmetry": 0.0}, "Rh2": {"Vzz_1e21_V_per_m2": -0.78, "asymmetry": 0.0}, "Rh3": {"Vzz_1e21_V_per_m2": 1.42, "asymmetry": 0.0}}}, "structure": {"cell": {"a": 3.062, "c": 15.259}, "sites": [["Mg", "2g", 0, 0, 0.1945], ["Mg", "2g", 0, 0, 0.398], ["Ni", "1a", 0, 0, 0], ["Rh", "1d", 0.5, 0.5, 0.5], ["Rh", "2h", 0.5, 0.5, 0.0891], ["Rh", "2h", 0.5, 0.5, 0.2954]], "relaxed_in": "r²SCAN", "starting_structure": "a calculated one from the Alexandria database"}, "ground_state": {"method": "r²SCAN", "program": "our DFT code", "energy_above_hull_meV_per_atom": 32, "magnetic_order": "ferromagnetic", "kind_of_order_is_decided_in_this_method": false}, "notes_on_the_results": {"notes": ["At Ni, Rh1, Rh2 and Rh3, a coarser mesh of k-points may change the gradient by up to a quarter, or by 0.04 × 10²¹ V/m² where it is small.", "At Mg1 the asymmetry comes out as 0.00, with Vzz along c (towards a neighbouring Ni), and 25Mg's coupling and highest NQR line as 0.135 and 0.041 MHz. Only Vzz is given as a value, and it shows only that the gradient is near zero, since in a metal so small a one may be mostly the k-mesh's noise.", "The remaining notes are on the crystal's structure and ground state.", "The magnetic order is undecided, since the lowest states are too close to rank with confidence."]}, "run_times": {"this_property": ["Our DFT code, r²SCAN single point with electric field gradients, 2 runs (10 atoms, spin-polarised): 42 s (1,350 k-points) and 59 s (2,888 k-points) on 16 vCPUs (AMD EPYC)."]}}